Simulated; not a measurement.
{"material": "amorphous SiO₂/largely crystalline HfO₂ with an oxide layer of Ge, at 3.6×10¹⁴ cations/cm²", "family": "thinner and thicker dipole layers between amorphous silica and largely crystalline hafnia", "design": {"dopant": "Ge", "codopant": null, "share": 50, "cations": 4}, "added_cations_1e14_per_cm2": {"Ge": 3.63}, "method": "Learned potentials made this structure. NEP89 quenched the two films, and PET-MAD relaxed them, and then, with every mass set to 25 u, melted the middle of the stack at 5000 K, held it at 3200 K for 4.5 ps, cooled it to 1400 K in 9 ps and then to 100 K, and relaxed it. r²SCAN at 500 eV (PAW, Γ point, dipole correction) then relaxed it for up to 12 steps, towards 0.12 eV/Å. Atoms tagged 0 stayed where the potentials put them, and those tagged 2 moved as one body. The undoped stacks' and crystalline oxides' values were calculated beforehand in the DFT code, with the same PAW files. A threshold shift is the vacuum step of a blank, which is the same stack with a layer of HfO₂, less this stack's. The blank's layer has as many cations as this one. What HSE06 adds to the blank is taken from a blank with eight. No cell was tested for whether bonds still join the silica to the hafnia.", "check_against_measurements": "At this dose the method failed its check. With La, Al and Y, mean shifts from the blank were 0.165 V off, where predicting no shift gives 0.166, though the three came out in the measured order. From the stack with no layer, which wasn't the check's zero, they were 0.05 V off. The measured values were interpolated or scaled from other doses, and the other elements and quantities are unchecked at this one. No measured shift was compared for Ge.", "limits": "There is no silicon channel, gate metal or fixed charge, and the layer was put at the interface by hand. The potentials have no explicit long-range electrostatics. PET-MAD's energies favour large dipoles more than r²SCAN's do, so it probably exaggerates differences between layers. The slab's free faces can set its gap. The melt's height is fixed by an assumed volume for each oxide, which the added thickness mostly repeats.", "note": "This is one small glass. Its step scatters from glass to glass by 0.6 to 1.2 V, depending on the layer, so only the mean of many is a prediction. A state's shares are as the DFT code divides it among the atoms, and another division would give other shares.", "zero_of_the_shifts": "The blank only adds HfO₂ to HfO₂, which should shift nothing, yet its vacuum step lies 0.21 ± 0.05 V from that of the stack with no layer, for an unknown cause. So the zero of these shifts is unsure by about that much, and those from the blank were mostly more negative than the measured ones.", "threshold_shift_of_all_cells_V": {"mean": 0.013, "standard_error": 0.075, "cells": 125, "mean_from_the_stack_with_no_layer": 0.232}, "r2SCAN": {"vacuum_step_hafnia_less_silica_eV": -2.59, "slab_gap_eV": 3.757, "highest_filled_state_shares": {"O": 0.95, "Si": 0.05, "Hf": 0.0, "Ge": 0.0}, "lowest_empty_state_shares": {"O": 0.39, "Si": 0.0, "Hf": 0.61, "Ge": 0.0}, "threshold_shift_V": 1.673, "largest_force_left_eV_per_angstrom": 0.118, "dopants": {"Ge": {"effective_coordination_number": 4.12, "oxygen_bond_angstrom": 1.765, "share_of_its_oxygens_on_Si": 0.27, "share_of_its_oxygens_on_Hf": 0.6}}, "Si_O_Si_bridges": 45, "oxygens_on_one_Si": 6, "O_O_bonds": 0}, "structure_from_the_learned_potentials": {"cell_angstrom": [10.5, 10.5, 28.0], "elements": "O Si O O O O O O Si Si O O O Si O O O Si O O Si O O O Si Si O Si Si Si Si O O O O O O Si Si O Si O Si O O O O O Si Si O O O Si O O O Si O O Si O Si O O Si Si O O O O O Hf O O O Hf O O O O O O O O O Hf O Hf O O O O O O O Hf O O O O O Hf O Hf O O O Hf O Hf Hf Hf O O O Hf O Hf Hf O O O Hf Hf O Hf O Hf O O Hf O O O Hf O Hf Hf Hf O Hf O O O Ge O Ge O O O O Ge O Ge O", "tags": "110000110001111101010001101100011000100010010101110001001001010101101000212111222211222212122122111221111212222212121111211221222122111112122111111111111111", "positions_angstrom": [[1.335, 2.926, 13.139], [0.86, 1.096, 9.413], [7.84, 9.416, 5.781], [8.157, 5.403, 7.57], [1.144, 0.239, 6.028], [3.814, 4.537, 5.768], [8.773, 9.501, 15.129], [6.425, 0.878, 9.878], [5.002, 1.686, 6.303], [2.759, 5.348, 6.731], [5.724, 2.92, 5.557], [8.997, 7.551, 17.144], [4.148, 9.832, 10.176], [6.237, 8.636, 12.296], [7.623, 6.18, 11.278], [8.364, 0.553, 13.044], [7.448, 3.324, 9.079], [9.129, 5.587, 11.37], [1.737, 1.59, 8.15], [1.933, 8.478, 11.56], [8.158, 5.497, 5.943], [0.932, 2.723, 5.83], [3.029, 6.828, 6.149], [9.407, 4.952, 9.901], [0.289, 8.2, 11.647], [9.995, 9.21, 8.833], [9.952, 8.586, 10.302], [2.146, 2.129, 11.978], [6.322, 9.556, 6.347], [4.019, 7.942, 6.765], [8.679, 4.283, 8.621], [5.325, 5.837, 10.079], [10.317, 6.626, 11.818], [1.177, 5.092, 6.63], [6.14, 9.698, 7.965], [0.122, 8.522, 5.785], [2.648, 0.561, 12.159], [4.744, 5.787, 8.627], [5.435, 4.437, 6.012], [9.903, 0.354, 8.883], [6.041, 5.952, 11.515], [5.652, 0.36, 5.687], [0.051, 3.935, 6.408], [5.595, 4.633, 12.317], [9.838, 3.474, 7.802], [5.146, 3.137, 10.122], [8.956, 8.503, 7.821], [1.628, 10.333, 9.981], [2.715, 9.86, 11.027], [6.176, 2.321, 9.197], [4.578, 7.365, 8.202], [5.369, 8.294, 5.933], [9.338, 4.465, 5.454], [8.802, 9.544, 13.524], [8.583, 6.984, 5.543], [2.973, 9.179, 6.674], [1.121, 2.175, 10.652], [1.333, 9.26, 6.632], [5.412, 1.902, 7.849], [3.556, 2.952, 12.036], [9.041, 8.372, 6.199], [6.46, 8.974, 10.696], [1.845, 1.586, 6.53], [10.235, 9.107, 12.879], [5.596, 4.886, 7.574], [5.116, 3.197, 11.739], [5.738, 9.927, 9.601], [3.397, 1.702, 6.12], [2.493, 5.264, 15.2], [3.217, 5.222, 8.314], [0.969, 8.95, 8.188], [6.674, 5.241, 5.313], [6.485, 7.669, 22.26], [3.255, 9.592, 15.624], [10.442, 5.931, 22.634], [1.944, 2.6, 15.748], [8.19, 9.526, 17.001], [7.047, 0.71, 17.096], [2.384, 9.427, 22.681], [5.188, 9.418, 22.63], [2.702, 4.172, 20.857], [10.483, 4.183, 20.67], [1.967, 0.26, 17.753], [9.311, 2.414, 19.045], [2.384, 5.921, 22.675], [7.958, 0.673, 20.869], [6.484, 0.67, 22.257], [7.63, 9.423, 22.687], [0.093, 4.142, 18.628], [10.489, 0.674, 20.674], [9.338, 4.092, 17.082], [10.434, 2.434, 22.624], [2.708, 0.672, 20.866], [4.019, 7.565, 17.017], [5.239, 7.664, 20.672], [7.961, 7.677, 20.876], [5.168, 9.968, 15.221], [5.344, 9.559, 13.27], [4.508, 0.849, 16.958], [5.231, 4.169, 20.664], [2.378, 2.426, 22.676], [6.721, 9.352, 18.831], [5.65, 0.661, 18.599], [6.307, 8.757, 16.384], [2.991, 2.12, 17.316], [10.491, 7.688, 20.681], [6.659, 2.445, 18.875], [7.955, 4.178, 20.864], [3.822, 5.921, 21.147], [7.625, 2.423, 22.675], [9.073, 5.927, 21.16], [1.234, 4.175, 22.254], [2.944, 5.876, 17.054], [5.237, 0.665, 20.669], [9.657, 9.435, 18.872], [5.187, 5.914, 22.626], [5.41, 4.178, 18.529], [7.72, 8.5, 12.928], [10.456, 7.525, 18.522], [8.068, 5.679, 16.957], [5.183, 2.422, 22.623], [5.488, 7.2, 12.337], [8.153, 2.828, 14.676], [1.24, 7.677, 22.264], [1.235, 0.676, 22.258], [6.561, 6.125, 18.265], [3.824, 9.422, 21.152], [7.63, 5.92, 22.685], [9.068, 2.427, 21.15], [1.348, 2.587, 18.528], [10.44, 9.435, 22.645], [3.818, 2.423, 21.146], [3.897, 4.074, 17.178], [9.017, 4.382, 12.456], [5.979, 1.22, 14.796], [8.022, 2.432, 17.329], [9.318, 5.845, 19.05], [6.48, 4.171, 22.252], [0.188, 0.797, 18.542], [9.077, 9.427, 21.164], [2.709, 7.674, 20.869], [5.466, 7.788, 18.46], [9.498, 0.846, 17.012], [1.239, 5.688, 18.106], [4.138, 2.38, 19.064], [2.904, 9.239, 17.297], [1.569, 8.126, 17.555], [7.184, 1.682, 13.673], [4.013, 9.408, 18.833], [6.254, 2.204, 12.299], [4.096, 5.902, 19.006], [6.771, 4.025, 16.971], [1.559, 3.865, 14.628], [8.01, 5.648, 14.987], [8.9, 4.377, 14.189], [10.499, 4.61, 14.812]]}, "structure_after_r2SCAN": {"cell_angstrom": [10.5, 10.5, 28.0], "elements": "O Si O O O O O O Si Si O O O Si O O O Si O O Si O O O Si Si O Si Si Si Si O O O O O O Si Si O Si O Si O O O O O Si Si O O O Si O O O Si O O Si O Si O O Si Si O O O O O Hf O O O Hf O O O O O O O O O Hf O Hf O O O O O O O Hf O O O O O Hf O Hf O O O Hf O Hf Hf Hf O O O Hf O Hf Hf O O O Hf Hf O Hf O Hf O O Hf O O O Hf O Hf Hf Hf O Hf O O O Ge O Ge O O O O Ge O Ge O", "tags": "110000110001111101010001101100011000100010010101110001001001010101101000212111222211222212122122111221111212222212121111211221222122111112122111111111111111", "positions_angstrom": [[1.313, 2.658, 13.146], [0.875, 1.058, 9.398], [7.84, 9.416, 5.781], [8.157, 5.403, 7.57], [1.144, 0.239, 6.028], [3.814, 4.537, 5.768], [8.76, 9.156, 15.037], [6.481, 0.837, 9.862], [5.002, 1.686, 6.303], [2.759, 5.348, 6.731], [5.724, 2.92, 5.557], [9.084, 7.085, 17.056], [4.193, 9.764, 10.147], [6.33, 8.496, 12.208], [7.622, 5.996, 11.319], [8.386, 0.324, 12.992], [7.448, 3.324, 9.079], [9.157, 5.486, 11.368], [1.737, 1.59, 8.15], [1.973, 8.36, 11.445], [8.158, 5.497, 5.943], [0.932, 2.723, 5.83], [3.029, 6.828, 6.149], [9.439, 4.934, 9.878], [0.337, 8.1, 11.591], [9.995, 9.21, 8.833], [9.966, 8.558, 10.295], [2.17, 1.968, 11.96], [6.322, 9.556, 6.347], [4.019, 7.942, 6.765], [8.679, 4.283, 8.621], [5.331, 5.74, 10.077], [10.327, 6.546, 11.794], [1.177, 5.092, 6.63], [6.14, 9.698, 7.965], [0.122, 8.522, 5.785], [2.687, 0.412, 12.129], [4.744, 5.787, 8.627], [5.435, 4.437, 6.012], [9.903, 0.354, 8.883], [6.033, 5.814, 11.518], [5.652, 0.36, 5.687], [0.051, 3.935, 6.408], [5.577, 4.513, 12.341], [9.838, 3.474, 7.802], [5.154, 3.031, 10.164], [8.956, 8.503, 7.821], [1.678, 10.299, 9.932], [2.748, 9.757, 10.957], [6.196, 2.285, 9.194], [4.578, 7.365, 8.202], [5.369, 8.294, 5.933], [9.338, 4.465, 5.454], [8.86, 9.323, 13.439], [8.583, 6.984, 5.543], [2.973, 9.179, 6.674], [1.144, 2.098, 10.657], [1.333, 9.26, 6.632], [5.412, 1.902, 7.849], [3.56, 2.814, 12.091], [9.041, 8.372, 6.199], [6.51, 8.895, 10.63], [1.845, 1.586, 6.53], [10.341, 8.992, 12.862], [5.596, 4.886, 7.574], [5.115, 3.068, 11.774], [5.776, 9.891, 9.584], [3.397, 1.702, 6.12], [2.579, 4.91, 15.158], [3.217, 5.222, 8.314], [0.969, 8.95, 8.188], [6.674, 5.241, 5.313], [6.547, 7.171, 22.161], [3.423, 9.135, 15.528], [10.503, 5.432, 22.534], [1.941, 2.264, 15.722], [8.287, 9.056, 16.921], [7.112, 0.212, 17.046], [2.445, 8.928, 22.581], [5.25, 8.92, 22.53], [2.764, 3.673, 20.757], [10.544, 3.684, 20.571], [2.022, -0.233, 17.622], [9.359, 1.92, 18.943], [2.446, 5.422, 22.575], [8.02, 0.174, 20.77], [6.546, 0.171, 22.157], [7.692, 8.925, 22.587], [0.135, 3.639, 18.526], [10.551, 0.175, 20.574], [9.374, 3.615, 16.994], [10.496, 1.936, 22.525], [2.77, 0.173, 20.766], [4.116, 7.1, 16.943], [5.301, 7.165, 20.572], [8.022, 7.178, 20.776], [5.32, 9.666, 15.208], [5.536, 9.453, 13.232], [4.571, 0.426, 16.867], [5.293, 3.67, 20.564], [2.44, 1.927, 22.576], [6.801, 8.892, 18.797], [5.705, 0.203, 18.518], [6.361, 8.323, 16.358], [3.029, 1.682, 17.227], [10.552, 7.189, 20.581], [6.71, 1.988, 18.764], [8.016, 3.679, 20.764], [3.884, 5.422, 21.048], [7.687, 1.924, 22.576], [9.134, 5.428, 21.06], [1.296, 3.677, 22.154], [3.0, 5.462, 17.017], [5.299, 0.167, 20.569], [9.764, 8.942, 18.772], [5.249, 5.416, 22.526], [5.459, 3.719, 18.425], [7.833, 8.272, 12.77], [10.544, 7.022, 18.42], [8.12, 5.218, 16.903], [5.245, 1.923, 22.523], [5.504, 7.107, 12.292], [8.28, 2.539, 14.58], [1.302, 7.178, 22.164], [1.297, 0.177, 22.159], [6.611, 5.656, 18.212], [3.886, 8.924, 21.053], [7.692, 5.421, 22.585], [9.13, 1.928, 21.051], [1.406, 2.09, 18.458], [10.502, 8.936, 22.545], [3.88, 1.924, 21.046], [3.937, 3.614, 17.113], [9.132, 4.222, 12.396], [6.116, 0.986, 14.864], [8.053, 1.964, 17.203], [9.372, 5.358, 18.951], [6.542, 3.672, 22.152], [0.252, 0.312, 18.441], [9.138, 8.928, 21.065], [2.77, 7.176, 20.769], [5.565, 7.352, 18.358], [9.561, 0.377, 16.924], [1.278, 5.192, 18.039], [4.188, 1.884, 18.974], [2.992, 8.761, 17.18], [1.688, 7.586, 17.451], [7.213, 1.446, 13.631], [4.078, 8.949, 18.738], [6.241, 2.06, 12.342], [4.141, 5.418, 18.927], [6.814, 3.577, 16.88], [1.593, 3.563, 14.617], [8.039, 5.305, 14.95], [8.992, 4.106, 14.114], [10.557, 4.357, 14.814]]}, "run_times": ["melt and quench of 2 cells with the learned potential PET-MAD, 64 runs (156 atoms): 2,518 to 5,607 s each on 4 vCPUs (AMD EPYC, Intel Xeon).", "r²SCAN relaxation, 128 runs (156 atoms): 89 to 1,239 s each on 16 vCPUs (AMD EPYC, Intel Xeon).", "HSE06 single point, 3 runs (156 atoms): 444 to 1,556 s each on 16 vCPUs (AMD EPYC, Intel Xeon)."]}